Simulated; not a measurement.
{"formula": "Ba2CrAmO6", "space_group": "Fm-3m", "property": "electric field gradients and quadrupole couplings", "method": {"name": "r²SCAN+U (U = 1 eV on Cr)", "program": "dft", "known_error": "In our tests on 74 crystals, none a known magnet or with a U, 83 quadrupole couplings lay typically 10% from the measured ones, but small ones can be far off, and in four salts with nearly degenerate d orbitals Fe's Mössbauer splittings were mostly 1.6 to 3 times too large."}, "notes": ["The gradients are for atoms at rest. Vzz is the tensor's principal value of largest size. A coupling is the size of eQVzz/h, for the isotope's tabulated quadrupole moment Q (Stone, IAEA, INDC(NDS)-0833, 2021).", "Spin–orbit coupling is left out, which can move the gradients at and beside Am. In our tests it moved some heavy elements' by next to nothing, and Bi's in Bi₂Se₃ by over half.", "The gradients are those of the magnetic state, whose order, uneven filling of the orbitals or slight distortion can give a site a gradient or an asymmetry that the structure's symmetry forbids. Where it makes a site's atoms differ, the largest is given. An NQR line leaves out the hyperfine field of that order, which would split it.", "The remaining notes are on the crystal's structure and ground state.", "Nearly all the compounds of Am from which the hull is built are copies of like elements' compounds, so a missing competing phase is likelier than usual.", "A partly filled 5f shell has several states in r²SCAN, and a calculation can end in one that is up to 0.1 eV per atom above the lowest, with another gap and another ranking of the magnetic orders. In our tests against measurement, r²SCAN bound trivalent americium too weakly, by about 0.8 eV for each Am atom, and tetravalent by 0.4. So it can make americium divalent where it really isn't.", "The ground state's moments on americium are the spins alone, without the orbital moments that spin–orbit coupling brings. In trivalent americium, the usual kind, the orbital moment cancels the spin, so americium may really have no moment.", "r²SCAN puts the filled 5f levels of americium too high and the empty ones too low, so the real gap may be much wider than r²SCAN's, as it was by 1.5 to 2 eV in our tests of three dioxides.", "r²SCAN+U can choose the wrong magnetic order, or give one to a crystal that really has none."], "structure": {"cell": {"a": 8.27}, "sites": [["Ba", "8c", 0.25, 0.25, 0.25], ["Cr", "4a", 0, 0, 0], ["Am", "4b", 0.5, 0.5, 0.5], ["O", "24e", 0.2435, 0, 0]], "relaxed_in": "r²SCAN+U (U = 1 eV on Cr)", "starting_structure": "a guess, made by putting other elements into another crystal's structure, with its cell estimated from like compounds, by learned potentials and a fit to DFT's volumes"}, "values": {"sites": {"Ba": {"Vzz_1e21_V_per_m2": 0.0}, "Cr": {"Vzz_1e21_V_per_m2": 0.0}, "Am": {"Vzz_1e21_V_per_m2": 0.0}, "O": {"Vzz_1e21_V_per_m2": 5.87, "asymmetry": 0.0, "Vzz_axis": "along ⟨100⟩ (along its bonds to Am and Cr)", "isotope": "17O", "quadrupole_coupling_size_MHz": 3.64, "highest_NQR_line_MHz": 1.09}}}, "ground_state": {"method": "r²SCAN+U", "program": "dft", "energy_above_hull_meV_per_atom": 24, "magnetic_order": "ferrimagnetic"}, "notes_on_the_results": {"notes": ["Among the atoms of O, Vzz lies along 3 different directions.", "By Löwdin's projections, O's p orbital along the axis of Vzz holds 1.52 electrons, and the two across it 1.68 each on average. These counts move charge from anions to cations, so they compare only between sites with like neighbours, and to about 0.03 electron. In our tests an imbalance of under 0.2 electron followed the gradient poorly."]}, "run_times": {"this_property": ["r²SCAN+U single point with electric field gradients (10 atoms, 7×7×7 k-mesh, spin-polarised): 32 s on 4 vCPUs (Intel Xeon).", "r²SCAN+U single point (10 atoms, 7×7×7 k-mesh, spin-polarised): 35 s on 4 vCPUs (Intel Xeon).", "Together these used 4.5 vCPU-minutes."]}}